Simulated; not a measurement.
{"formula": "Ba2CuAlF9", "space_group": "P2_1", "property": "infrared spectrum", "method": {"name": "r²SCAN, from the harmonic vibrations at Γ and the Born charges, with those charges from Berry phases, and with the electronic permittivity in HSE06", "program": "dft", "known_error": "In our tests of r²SCAN on 200 measured infrared and Raman lines of 41 crystals, half of the frequencies were within 1.6% and nine in ten within 7%, soft ones worst, but no intensity was compared with a measurement; none of those tests was on a magnet."}, "notes": ["In our tests HSE06's electronic permittivity was 5% below the measured one in MnO, and 7 to 25% below PBEsol+U's in four oxides.", "By symmetry, the optical modes are 38A + 37B, seen in both Raman and infrared spectra.", "Only a few kinds of bond are examined in naming a mode's motion, so it may also stretch others.", "The lines are at their harmonic, transverse frequencies, and a negative one is imaginary. Stability away from Γ wasn't calculated. Intensities are areas, averaged over directions and for a mole of the formula as it's written. A relative one has the largest as 100. Brackets give the direction of the field that is absorbed. Only the main shares of the kinetic energy are given.", "The remaining notes are on the crystal's structure and ground state.", "r²SCAN can choose the wrong magnetic order, or give one to a crystal that really has none."], "caution": "Some of these results are doubtful; see the notes after them.", "values": {"infrared_active_lines": 75, "strongest_line_cm-1": null, "as_calculated_for_the_unstable_structure": {"strongest_line_cm-1": 653, "its_intensity_km_per_mol": 421, "total_intensity_km_per_mol": 3302, "highest_polar_longitudinal_frequency_cm-1": 701, "lines": [{"frequency_cm-1": -30, "symmetry": "B (⊥ b)", "relative_intensity": 22, "raman_active": true, "kinetic_energy": "F 57%, Ba 41%"}, {"frequency_cm-1": 40, "symmetry": "A (∥ b)", "relative_intensity": 0, "raman_active": true, "kinetic_energy": "Ba 64%, F 35%"}, {"frequency_cm-1": 58, "symmetry": "A (∥ b)", "relative_intensity": 0, "raman_active": true, "kinetic_energy": "F 60%, Ba 35%"}, {"frequency_cm-1": 62, "symmetry": "B (⊥ b)", "relative_intensity": 1, "raman_active": true, "kinetic_energy": "F 48%, Ba 45%"}, {"frequency_cm-1": 70, "symmetry": "A (∥ b)", "relative_intensity": 0, "raman_active": true, "kinetic_energy": "Ba 83%"}, {"frequency_cm-1": 76, "symmetry": "B (⊥ b)", "relative_intensity": 0, "raman_active": true, "kinetic_energy": "Ba 57%, F 39%"}, {"frequency_cm-1": 76, "symmetry": "A (∥ b)", "relative_intensity": 4, "raman_active": true, "kinetic_energy": "Ba 57%, F 33%"}, {"frequency_cm-1": 78, "symmetry": "B (⊥ b)", "relative_intensity": 1, "raman_active": true, "kinetic_energy": "Ba 44%, F 36%, Cu 16%"}, {"frequency_cm-1": 79, "symmetry": "A (∥ b)", "relative_intensity": 0, "raman_active": true, "kinetic_energy": "Ba 50%, F 44%"}, {"frequency_cm-1": 86, "symmetry": "A (∥ b)", "relative_intensity": 2, "raman_active": true, "kinetic_energy": "Ba 88%"}, {"frequency_cm-1": 91, "symmetry": "B (⊥ b)", "relative_intensity": 7, "raman_active": true, "kinetic_energy": "F 94%"}, {"frequency_cm-1": 102, "symmetry": "A (∥ b)", "relative_intensity": 0, "raman_active": true, "kinetic_energy": "F 71%, Cu 16%"}, {"frequency_cm-1": 106, "symmetry": "A (∥ b)", "relative_intensity": 9, "raman_active": true, "kinetic_energy": "F 50%, Ba 38%"}, {"frequency_cm-1": 113, "symmetry": "B (⊥ b)", "relative_intensity": 13, "raman_active": true, "kinetic_energy": "Ba 71%, F 20%"}, {"frequency_cm-1": 113, "symmetry": "A (∥ b)", "relative_intensity": 0, "raman_active": true, "kinetic_energy": "F 56%, Cu 32%"}, {"frequency_cm-1": 116, "symmetry": "A (∥ b)", "relative_intensity": 0, "raman_active": true, "kinetic_energy": "F 55%, Cu 26%"}, {"frequency_cm-1": 117, "symmetry": "B (⊥ b)", "relative_intensity": 19, "raman_active": true, "kinetic_energy": "F 50%, Ba 40%"}, {"frequency_cm-1": 124, "symmetry": "B (⊥ b)", "relative_intensity": 9, "raman_active": true, "kinetic_energy": "F 54%, Ba 24%, Cu 22%"}, {"frequency_cm-1": 126, "symmetry": "B (⊥ b)", "relative_intensity": 8, "raman_active": true, "kinetic_energy": "Ba 63%, F 29%"}, {"frequency_cm-1": 128, "symmetry": "A (∥ b)", "relative_intensity": 5, "raman_active": true, "kinetic_energy": "F 61%, Ba 19%, Cu 16%"}, {"frequency_cm-1": 129, "symmetry": "B (⊥ b)", "relative_intensity": 3, "raman_active": true, "kinetic_energy": "F 47%, Ba 28%, Cu 24%"}, {"frequency_cm-1": 137, "symmetry": "A (∥ b)", "relative_intensity": 3, "raman_active": true, "kinetic_energy": "F 75%"}, {"frequency_cm-1": 138, "symmetry": "B (⊥ b)", "relative_intensity": 9, "raman_active": true, "kinetic_energy": "F 84%"}, {"frequency_cm-1": 140, "symmetry": "A (∥ b)", "relative_intensity": 29, "raman_active": true, "kinetic_energy": "F 68%, Ba 22%"}, {"frequency_cm-1": 146, "symmetry": "A (∥ b)", "relative_intensity": 0, "raman_active": true, "kinetic_energy": "F 77%"}, {"frequency_cm-1": 151, "symmetry": "B (⊥ b)", "relative_intensity": 4, "raman_active": true, "kinetic_energy": "F 79%"}, {"frequency_cm-1": 153, "symmetry": "B (⊥ b)", "relative_intensity": 2, "raman_active": true, "kinetic_energy": "F 38%, Cu 32%, Ba 25%"}, {"frequency_cm-1": 156, "symmetry": "A (∥ b)", "relative_intensity": 0, "raman_active": true, "kinetic_energy": "F 88%"}, {"frequency_cm-1": 162, "symmetry": "B (⊥ b)", "relative_intensity": 6, "raman_active": true, "kinetic_energy": "F 83%"}, {"frequency_cm-1": 172, "symmetry": "A (∥ b)", "relative_intensity": 8, "raman_active": true, "kinetic_energy": "F 80%"}, {"frequency_cm-1": 182, "symmetry": "B (⊥ b)", "relative_intensity": 6, "raman_active": true, "kinetic_energy": "F 81%"}, {"frequency_cm-1": 203, "symmetry": "A (∥ b)", "relative_intensity": 6, "raman_active": true, "kinetic_energy": "F 66%, Cu 25%"}, {"frequency_cm-1": 209, "symmetry": "B (⊥ b)", "relative_intensity": 13, "raman_active": true, "kinetic_energy": "F 83%"}, {"frequency_cm-1": 213, "symmetry": "B (⊥ b)", "relative_intensity": 9, "raman_active": true, "kinetic_energy": "F 69%, Cu 23%"}, {"frequency_cm-1": 216, "symmetry": "A (∥ b)", "relative_intensity": 0, "raman_active": true, "kinetic_energy": "F 89%"}, {"frequency_cm-1": 224, "symmetry": "B (⊥ b)", "relative_intensity": 8, "raman_active": true, "kinetic_energy": "F 95%"}, {"frequency_cm-1": 226, "symmetry": "A (∥ b)", "relative_intensity": 13, "raman_active": true, "kinetic_energy": "F 87%"}, {"frequency_cm-1": 228, "symmetry": "A (∥ b)", "relative_intensity": 0, "raman_active": true, "kinetic_energy": "F 96%"}, {"frequency_cm-1": 232, "symmetry": "A (∥ b)", "relative_intensity": 0, "raman_active": true, "kinetic_energy": "F 93%"}, {"frequency_cm-1": 234, "symmetry": "B (⊥ b)", "relative_intensity": 6, "raman_active": true, "kinetic_energy": "F 95%"}, {"frequency_cm-1": 240, "symmetry": "B (⊥ b)", "relative_intensity": 27, "raman_active": true, "kinetic_energy": "F 87%"}, {"frequency_cm-1": 253, "symmetry": "A (∥ b)", "relative_intensity": 0, "raman_active": true, "kinetic_energy": "F 93%"}, {"frequency_cm-1": 255, "symmetry": "B (⊥ b)", "relative_intensity": 11, "raman_active": true, "kinetic_energy": "F 93%"}, {"frequency_cm-1": 286, "symmetry": "B (⊥ b)", "relative_intensity": 15, "raman_active": true, "kinetic_energy": "F 86%"}, {"frequency_cm-1": 294, "symmetry": "A (∥ b)", "relative_intensity": 11, "raman_active": true, "kinetic_energy": "F 84%"}, {"frequency_cm-1": 320, "symmetry": "A (∥ b)", "relative_intensity": 0, "raman_active": true, "kinetic_energy": "F 96%"}, {"frequency_cm-1": 320, "symmetry": "B (⊥ b)", "relative_intensity": 2, "raman_active": true, "kinetic_energy": "F 97%"}, {"frequency_cm-1": 328, "symmetry": "A (∥ b)", "relative_intensity": 0, "raman_active": true, "kinetic_energy": "F 93%"}, {"frequency_cm-1": 332, "symmetry": "A (∥ b)", "relative_intensity": 0, "raman_active": true, "kinetic_energy": "F 99%"}, {"frequency_cm-1": 335, "symmetry": "B (⊥ b)", "relative_intensity": 6, "raman_active": true, "kinetic_energy": "F 95%"}, {"frequency_cm-1": 341, "symmetry": "B (⊥ b)", "relative_intensity": 6, "raman_active": true, "kinetic_energy": "F 81%"}, {"frequency_cm-1": 346, "symmetry": "A (∥ b)", "relative_intensity": 0, "raman_active": true, "kinetic_energy": "F 88%"}, {"frequency_cm-1": 352, "symmetry": "B (⊥ b)", "relative_intensity": 0, "raman_active": true, "kinetic_energy": "F 100%"}, {"frequency_cm-1": 361, "symmetry": "A (∥ b)", "relative_intensity": 6, "raman_active": true, "kinetic_energy": "F 86%", "motion": "stretches Cu–F"}, {"frequency_cm-1": 374, "symmetry": "A (∥ b)", "relative_intensity": 42, "raman_active": true, "kinetic_energy": "F 79%, Al 18%"}, {"frequency_cm-1": 376, "symmetry": "B (⊥ b)", "relative_intensity": 12, "raman_active": true, "kinetic_energy": "F 91%", "motion": "stretches Cu–F"}, {"frequency_cm-1": 382, "symmetry": "B (⊥ b)", "relative_intensity": 12, "raman_active": true, "kinetic_energy": "F 83%, Al 16%"}, {"frequency_cm-1": 383, "symmetry": "A (∥ b)", "relative_intensity": 0, "raman_active": true, "kinetic_energy": "F 81%"}, {"frequency_cm-1": 386, "symmetry": "B (⊥ b)", "relative_intensity": 43, "raman_active": true, "kinetic_energy": "F 82%"}, {"frequency_cm-1": 396, "symmetry": "B (⊥ b)", "relative_intensity": 4, "raman_active": true, "kinetic_energy": "F 79%, Al 16%"}, {"frequency_cm-1": 396, "symmetry": "A (∥ b)", "relative_intensity": 0, "raman_active": true, "kinetic_energy": "F 91%"}, {"frequency_cm-1": 429, "symmetry": "A (∥ b)", "relative_intensity": 4, "raman_active": true, "kinetic_energy": "F 77%, Al 20%"}, {"frequency_cm-1": 454, "symmetry": "B (⊥ b)", "relative_intensity": 15, "raman_active": true, "kinetic_energy": "F 82%", "motion": "stretches Cu–F"}, {"frequency_cm-1": 457, "symmetry": "A (∥ b)", "relative_intensity": 0, "raman_active": true, "kinetic_energy": "F 78%, Cu 20%", "motion": "stretches Cu–F"}, {"frequency_cm-1": 463, "symmetry": "B (⊥ b)", "relative_intensity": 15, "raman_active": true, "kinetic_energy": "F 84%", "motion": "stretches Cu–F"}, {"frequency_cm-1": 509, "symmetry": "B (⊥ b)", "relative_intensity": 3, "raman_active": true, "kinetic_energy": "F 83%, Cu 15%", "motion": "stretches Cu–F"}, {"frequency_cm-1": 512, "symmetry": "A (∥ b)", "relative_intensity": 31, "raman_active": true, "kinetic_energy": "F 81%, Cu 16%", "motion": "stretches Cu–F"}, {"frequency_cm-1": 543, "symmetry": "B (⊥ b)", "relative_intensity": 2, "raman_active": true, "kinetic_energy": "F 90%", "motion": "stretches Al–F"}, {"frequency_cm-1": 555, "symmetry": "A (∥ b)", "relative_intensity": 14, "raman_active": true, "kinetic_energy": "F 94%", "motion": "stretches Al–F and Cu–F"}, {"frequency_cm-1": 575, "symmetry": "B (⊥ b)", "relative_intensity": 98, "raman_active": true, "kinetic_energy": "Al 55%, F 45%", "motion": "stretches Al–F"}, {"frequency_cm-1": 578, "symmetry": "A (∥ b)", "relative_intensity": 1, "raman_active": true, "kinetic_energy": "Al 56%, F 43%", "motion": "stretches Al–F"}, {"frequency_cm-1": 598, "symmetry": "A (∥ b)", "relative_intensity": 71, "raman_active": true, "kinetic_energy": "F 56%, Al 43%", "motion": "stretches Al–F"}, {"frequency_cm-1": 608, "symmetry": "B (⊥ b)", "relative_intensity": 1, "raman_active": true, "kinetic_energy": "F 53%, Al 46%", "motion": "stretches Al–F"}, {"frequency_cm-1": 653, "symmetry": "B (⊥ b)", "relative_intensity": 100, "raman_active": true, "kinetic_energy": "Al 56%, F 44%", "motion": "stretches Al–F"}, {"frequency_cm-1": 669, "symmetry": "A (∥ b)", "relative_intensity": 2, "raman_active": true, "kinetic_energy": "Al 56%, F 44%", "motion": "stretches Al–F"}]}}, "structure": {"cell": {"a": 5.392, "b": 7.313, "c": 9.203, "beta": 90.46}, "sites": [["Ba", "2a", 0.2423, 0, 0.0565], ["Ba", "2a", 0.2497, 0.2256, 0.5838], ["Cu", "2a", 0.2497, 0.5163, 0.2327], ["Al", "2a", 0.2541, 0.7053, 0.6727], ["F", "2a", 0.0059, 0.6821, 0.1732], ["F", "2a", 0.0147, 0.8877, 0.6535], ["F", "2a", 0.0136, 0.5384, 0.6737], ["F", "2a", 0.2284, 0.3593, 0.0516], ["F", "2a", 0.25, 0.6976, 0.4749], ["F", "2a", 0.2632, 0.7262, 0.8621], ["F", "2a", 0.5061, 0.3868, 0.3482], ["F", "2a", 0.5062, 0.037, 0.3288], ["F", "2a", 0.5021, 0.1779, 0.8296]], "relaxed_in": "r²SCAN", "starting_structure": "a calculated one from the Materials Project"}, "ground_state": {"method": "r²SCAN", "program": "dft", "energy_above_hull_meV_per_atom": 18, "magnetic_order": "ferromagnetic", "kind_of_order_is_decided_in_this_method": false}, "notes_on_the_results": {"notes": ["The second strongest line, at 575 cm⁻¹, is 98% as strong as the strongest, so a small error could make them change places. No line or strength counts as a value, since the structure is unstable.", "The Born charges, as means over directions and each element's atoms, are 2.67 for Ba, 2.00 for Cu, 2.93 for Al and −1.14 for F. A line's dipole needn't follow from the mean Born charges, since their principal values run from −1.65 to −0.82 for F.", "An imaginary frequency means that in r²SCAN the crystal would distort along that vibration. Moving the atoms along the vibration at 30i cm⁻¹ would lower the space group to P1.", "The remaining notes are on the crystal's structure and ground state.", "The magnetic order is undecided, since the lowest states are too close to rank with confidence.", "The gap depends on the order: in r²SCAN and on the same k-points, another state, with opposed spins and no net moment, has a gap that is 0.12 eV wider.", "Without a U, the gap in r²SCAN of a compound with moments on an open d shell can be several times too narrow."]}, "run_times": {"this_property": ["r²SCAN finite-difference Γ-point phonons with their ground state, 2 runs (26 atoms, spin-polarised): 14 min (72 k-points) and 39 min (240 k-points) on 16 vCPUs (AMD EPYC).", "r²SCAN single point with Berry-phase polarisation, 79 runs (26 atoms, 140 k-points, spin-polarised): 29 s to 2.8 min each on 16 vCPUs, summing to 1.9 h.", "HSE06 single point (26 atoms, 24 k-points, spin-polarised): 2.3 min on 16 vCPUs (Intel Xeon).", "HSE06 DFPT permittivity and Born charges with their ground state (26 atoms, 24 k-points, further k-points of its own for the field's response, spin-polarised): 8.3 min on 32 vCPUs (Intel Xeon).", "Together these used 49 vCPU-hours."]}}